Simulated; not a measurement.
{"formula": "La2Pt4Zn3Sn", "space_group": "P-4m2", "property": "optical response and colour of a metal", "method": {"name": "r²SCAN", "program": "dft", "known_error": "In our tests on 21 metals, its reflectance near 633 nm missed the measured one by 4 percentage points in the median, but by 19 to 28 in copper, TiN and AuAl₂, and in an earlier test by 38 in VN."}, "notes": ["The spectrum is that of independent particles, without local fields or spin–orbit coupling. The free electrons' damping isn't calculated, but taken as 0.1 eV. The transitions between bands are smeared by 0.1 eV, and their lifetimes, which would smooth peaks and dips, are left out.", "A reflectance is a flat surface's at normal incidence, and the colour is that of its mirror reflection in daylight. They and ε are means over polarisations. The film is free-standing and has that mean ε, and the sunlight is AM1.5G. The sphere is far smaller than the wavelength, and a value for a range is a mean over photon energy.", "r²SCAN misplaces the f levels of La, so the transitions from or to them are unreliable.", "The lowest plasmon is taken as the first energy at which ε₁ rises through zero with an ε₂ under 2, or under 5 if that zero is sharp. The strongest peak of energy loss can lie far higher. Over 8 eV ε₁ often grazes zero, so the plasmon can be many eV wide, and another zero could have counted. Its energy hasn't been tested against measurement."], "structure": {"cell": {"a": 4.361, "c": 10.561}, "sites": [["La", "2g", 0, 0.5, 0.2372], ["Pt", "1a", 0, 0, 0], ["Pt", "1b", 0.5, 0.5, 0], ["Pt", "2g", 0, 0.5, 0.642], ["Zn", "1c", 0.5, 0.5, 0.5], ["Zn", "2g", 0, 0.5, 0.8765], ["Sn", "1d", 0, 0, 0.5]], "relaxed_in": "r²SCAN", "starting_structure": "a calculated one from the Alexandria database"}, "values": {"unscreened_plasma_energy_of_free_electrons_eV": 3.6, "least_unscreened_plasma_energy_over_polarisations_eV": 2.47, "polarisation_of_plasmon_and_onset": "across c", "lowest_plasmon_eV": 12.09, "interband_onset_eV": null, "reflectance_percent": {"450 nm": 47, "550 nm": 51, "633 nm": 54, "650 nm": 55}, "permittivity_at_633_nm": {"ε1": -4.0, "ε2": 14}, "interband_ε2": {"0.5 eV": 91, "0.75 eV": 59, "1 eV": 48, "1.25 eV": 28, "1.5 eV": 19, "2 eV": 13, "3 eV": 11, "5 eV": 6.8}, "plasmonic_quality_−ε1/ε2_at_633_nm": 0.29, "colour_CIELAB": {"L*": 77, "a*": 1, "b*": 4, "C*": 5}, "sunlight_absorbed_by_an_opaque_piece_percent": 38, "daylight_through_a_10_nm_film_percent": 33, "width_of_hyperbolic_range_eV": 0.0, "absorption_of_a_small_sphere_in_water_um2_per_um3": {"400 to 700 nm": 21, "700 to 1350 nm": 5.5}, "mean_interband_ε2_from_800_to_2500_nm": 45}, "ground_state": {"method": "r²SCAN", "program": "dft", "energy_above_hull_meV_per_atom": 46, "magnetic_order": "none"}, "notes_on_the_results": {"notes": ["The free electrons' plasma energy is 3.60 eV (4.0 across c and 2.5 along c). The plasmon is given for light polarised across c, where the crystal conducts best. That polarisation's ε₁ first rises through zero at 2.29 eV, but with an ε₂ of 13 that is too damped to count as a plasmon. The lowest zero that is sharp, or has little loss, is the plasmon at 12.09 eV.", "For light polarised across c, the ε₂ of the transitions between bands is already over 1 at 0.3 eV, the lowest energy that is looked at, so no onset is given. A clear window, in which it stays under 1 just above the plasmon, is looked for only where the plasmon lies under 5 eV.", "At 633 nm, by axis, ε is −2.1 + 13i across c and −7.8 + 15i along c. Depending on the polarisation, it reflects 50% across c and 61% along c, a contrast of 11 points.", "The absorption of a small sphere of it in water has no strong, clear peak between 0.5 and 5 eV, but rises to 70 μm² per μm³ by 5 eV. The sphere's plasmon needs ε₁ near −3.5 and a small ε₂.", "From 2.66 eV to 3.87 eV, ε₁ is negative for one polarisation and positive for another, and that is the widest of several such stretches. But to count as hyperbolic it has to be larger in size than ε₂ in both, and no such range is 0.05 eV wide. Within that stretch it comes nearest at 3.41 eV, where ε is −1.6 + 9.1i across c and 1.7 + 9.1i along c."]}, "run_times": {"this_property": ["r²SCAN single point with independent-particle optics (10 atoms, 294 k-points, 147-point k-mesh for the optics, 178 bands, k·p interpolation between the k-points): 1.7 min on 4 vCPUs (AMD EPYC)."]}}